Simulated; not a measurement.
{"material": "amorphous La₀.₆Al₀.₄O₁.₅ on Ge", "family": "amorphous insulators on silicon, germanium and other cubic channels", "design": {"channel": "Ge", "host": "La", "guest": "Al", "share": 0.4, "nitrogen": 0}, "what": "one cell of amorphous La₀.₆Al₀.₄O₁.₅", "formula": "Al16La24O60", "method": "Quenched from the melt with the learned potential PET-MAD, which also gave the vibrations, and relaxed with its cell in r²SCAN (our DFT code). The gap with vibrations is from one snapshot, so its difference from the gap at rest is noisy. A gap is at Γ. It passes over one filled level for every 20 anions, and up to as many empty ones that are spread over fewer than ten atoms. The optical permittivity is from r²SCAN in VASP.", "check_against_measurements": {"summary": "This method failed its check, against internal photoemission from one group on 12 channels and photoemission from seven groups on silicon. Between channels, a change in the insulator's conduction edge over the channel's valence edge was 0.68 eV off (root mean square), where 0.5 was allowed and predicting no change gives 0.70. A change of insulator was 0.69 eV off for electrons, against 0.64, and 0.87 for holes, against 0.92. Without silica, both were about twice as far off as predicting no change. Against internal photoemission, the conduction edges of insulators other than silica lay 0.5 eV too low on silicon, on average, and 0.5 eV too high on germanium. Barriers for holes were 0.7 eV too high on average, and Al₂O₃'s and HfO₂'s on silicon 0.9 to 2.3 eV too high. Nine of the alloy channels weren't compared, SiGe among them. The channel's gap, which the barrier for electrons subtracts, is unchecked, as are the density, the permittivity and the bonds.", "properties": {}}, "caveats": ["By our own rule, a cell is partly crystallised if its cations' strongest Bragg peak is over half a perfect crystal's. Glassy ones have 0.15 to 0.4 of it, and some lie between.", "The hybrid's gaps of these glasses can miss those of real films by about 2 eV either way. Silica's is 9.9 eV against a measured 8.9 (Afanas'ev and Stesmans, 2000)."], "quench_ps": 14.4, "partly_crystallised": false, "density_g_cm3": 5.1, "optical_permittivity_zz": 3.566, "gap_ev": {"r2scan": 4.304, "hse06": 5.32, "dielectric_dependent_pbe0": 6.327, "dielectric_dependent_pbe0_with_vibrations": 6.048}, "cations": {"Al": {"anions_around": 4.062, "median_bond_angstrom": 1.763}, "La": {"anions_around": 6.833, "median_bond_angstrom": 2.481}}, "largest_force_left_ev_angstrom": 0.035, "structure_from_learned_potential": {"lattice_angstrom": [[11.5, 0.0, 0.0], [0.0, 11.5, 0.0], [0.0, 0.0, 11.5]], "sites_fractional": [["O", 0.4873, 0.3236, 0.5875], ["La", 0.4812, 0.202, 0.4149], ["O", 0.4614, 0.7438, 0.8501], ["O", 0.829, 0.3296, 0.7414], ["La", 0.587, 0.5559, 0.8303], ["La", 0.1558, 0.7368, 0.1239], ["O", 0.8929, 0.57, 0.7032], ["La", 0.2678, 0.9718, 0.4949], ["O", 0.7718, 0.1537, 0.1791], ["O", 0.9889, 0.4031, 0.9163], ["Al", 0.8154, 0.4508, 0.6475], ["O", 0.415, 0.9461, 0.0027], ["La", 0.9225, 0.1199, 0.5887], ["O", 0.1986, 0.0614, 0.92], ["O", 0.5071, 0.494, 0.0653], ["Al", 0.8433, 0.379, 0.8878], ["Al", 0.8468, 0.1633, 0.0443], ["La", 0.5269, 0.0317, 0.1581], ["O", 0.7728, 0.2749, 0.9742], ["Al", 0.6462, 0.0015, 0.6651], ["O", 0.414, 0.8347, 0.5099], ["O", 0.4146, 0.0187, 0.3305], ["La", 0.1413, 0.0719, 0.12], ["Al", 0.0183, 0.9177, 0.3763], ["O", 0.7602, 0.0801, 0.7322], ["O", 0.6452, 0.8727, 0.2098], ["O", 0.0473, 0.887, 0.0448], ["O", 0.2159, 0.3457, 0.9413], ["O", 0.0791, 0.3664, 0.3894], ["La", 0.6774, 0.3689, 0.1487], ["La", 0.8576, 0.914, 0.1594], ["O", 0.6438, 0.0719, 0.3668], ["Al", 0.1154, 0.6868, 0.3926], ["O", 0.2422, 0.1891, 0.4496], ["O", 0.4008, 0.5063, 0.7658], ["O", 0.5436, 0.1008, 0.6143], ["O", 0.8636, 0.4362, 0.4989], ["O", 0.872, 0.207, 0.407], ["O", 0.2044, 0.2611, 0.1951], ["La", 0.8679, 0.6235, 0.3103], ["La", 0.0929, 0.2248, 0.8403], ["Al", 0.6031, 0.8038, 0.8238], ["Al", 0.9263, 0.3489, 0.382], ["O", 0.893, 0.4048, 0.2415], ["O", 0.894, 0.8345, 0.3467], ["O", 0.9962, 0.6653, 0.4859], ["La", 0.8816, 0.6656, 0.9218], ["O", 0.2545, 0.1471, 0.6889], ["La", 0.1109, 0.8933, 0.8322], ["La", 0.3517, 0.7162, 0.6566], ["O", 0.6588, 0.3088, 0.3516], ["O", 0.8382, 0.7136, 0.1232], ["O", 0.7091, 0.6809, 0.45], ["O", 0.0429, 0.9788, 0.5136], ["O", 0.7178, 0.9174, 0.5639], ["O", 0.1501, 0.8323, 0.3594], ["O", 0.2481, 0.3896, 0.6162], ["La", 0.2123, 0.5444, 0.8842], ["Al", 0.8501, 0.9978, 0.832], ["O", 0.0548, 0.2641, 0.6266], ["O", 0.3343, 0.3873, 0.3638], ["O", 0.2255, 0.6083, 0.4573], ["Al", 0.3992, 0.5739, 0.1467], ["O", 0.649, 0.7111, 0.7119], ["O", 0.5074, 0.2296, 0.1746], ["La", 0.5884, 0.8728, 0.4152], ["O", 0.2661, 0.5181, 0.1027], ["Al", 0.3459, 0.5339, 0.402], ["La", 0.0636, 0.4126, 0.1156], ["O", 0.0157, 0.0142, 0.2585], ["La", 0.3794, 0.3194, 0.0459], ["O", 0.4787, 0.2283, 0.8806], ["O", 0.0714, 0.6192, 0.2621], ["O", 0.7578, 0.5001, 0.9307], ["La", 0.0743, 0.5055, 0.5876], ["O", 0.984, 0.0579, 0.7841], ["O", 0.2675, 0.8986, 0.6985], ["Al", 0.3846, 0.8002, 0.9714], ["O", 0.41, 0.7199, 0.0989], ["La", 0.3834, 0.054, 0.8117], ["O", 0.6638, 0.4632, 0.6548], ["O", 0.4372, 0.5899, 0.2938], ["O", 0.6765, 0.74, 0.9412], ["O", 0.9977, 0.1916, 0.0479], ["O", 0.8817, 0.8476, 0.8025], ["La", 0.6282, 0.6921, 0.1299], ["Al", 0.7439, 0.1778, 0.3292], ["La", 0.6181, 0.5017, 0.4467], ["Al", 0.2104, 0.3007, 0.3441], ["O", 0.0575, 0.6094, 0.007], ["Al", 0.2032, 0.2457, 0.5887], ["O", 0.2419, 0.7606, 0.9345], ["O", 0.1661, 0.6368, 0.7153], ["O", 0.8189, 0.0278, 0.978], ["O", 0.6863, 0.5406, 0.2493], ["La", 0.8296, 0.7505, 0.6014], ["Al", 0.3924, 0.4321, 0.6315], ["O", 0.5782, 0.9456, 0.7884], ["La", 0.6139, 0.2564, 0.7332], ["O", 0.4307, 0.5458, 0.5318]]}, "structure_after_r2scan": {"lattice_angstrom": [[11.705, -0.045, 0.486], [-0.045, 11.884, -0.359], [0.486, -0.359, 11.092]], "sites_fractional": [["O", 0.4786, 0.3267, 0.5763], ["La", 0.462, 0.2322, 0.3775], ["O", 0.4816, 0.774, 0.8178], ["O", 0.8278, 0.3195, 0.736], ["La", 0.5792, 0.5459, 0.8461], ["La", 0.1551, 0.7349, 0.104], ["O", 0.9062, 0.5514, 0.7175], ["La", 0.2579, 0.9747, 0.5035], ["O", 0.7549, 0.1458, 0.2051], ["O", 0.9833, 0.3875, 0.9223], ["Al", 0.8168, 0.4449, 0.6591], ["O", 0.4218, 0.95, 0.9987], ["La", 0.9224, 0.1202, 0.5887], ["O", 0.1889, 0.0615, 0.9215], ["O", 0.5003, 0.4811, 0.0462], ["Al", 0.8406, 0.3636, 0.8904], ["Al", 0.8411, 0.1587, 0.0665], ["La", 0.555, 0.0387, 0.1227], ["O", 0.7819, 0.2646, 0.9903], ["Al", 0.6642, 0.9849, 0.6962], ["O", 0.4075, 0.8481, 0.4995], ["O", 0.4499, 0.0439, 0.3209], ["La", 0.132, 0.075, 0.1311], ["Al", 0.0227, 0.9064, 0.3804], ["O", 0.764, 0.0876, 0.7346], ["O", 0.645, 0.8978, 0.2274], ["O", 0.0491, 0.8888, 0.0553], ["O", 0.2131, 0.3334, 0.9263], ["O", 0.0754, 0.3748, 0.3832], ["La", 0.6653, 0.3803, 0.1383], ["La", 0.8585, 0.9135, 0.1742], ["O", 0.6407, 0.1358, 0.4578], ["Al", 0.1205, 0.6825, 0.3788], ["O", 0.2408, 0.2047, 0.4309], ["O", 0.3973, 0.5167, 0.7642], ["O", 0.5346, 0.0403, 0.6663], ["O", 0.8628, 0.4471, 0.5026], ["O", 0.8671, 0.2267, 0.416], ["O", 0.2047, 0.2662, 0.1807], ["La", 0.8689, 0.6241, 0.2966], ["La", 0.0788, 0.2089, 0.849], ["Al", 0.6301, 0.7857, 0.8375], ["Al", 0.9249, 0.3585, 0.3815], ["O", 0.8958, 0.4102, 0.2412], ["O", 0.9018, 0.825, 0.3536], ["O", 0.0024, 0.6645, 0.4834], ["La", 0.8665, 0.6533, 0.9178], ["O", 0.271, 0.1375, 0.658], ["La", 0.0938, 0.8894, 0.8379], ["La", 0.3457, 0.7259, 0.6548], ["O", 0.653, 0.3296, 0.3449], ["O", 0.8226, 0.7231, 0.1297], ["O", 0.7323, 0.663, 0.46], ["O", 0.044, 0.9652, 0.5254], ["O", 0.7239, 0.9087, 0.5702], ["O", 0.1501, 0.8235, 0.3406], ["O", 0.2437, 0.3901, 0.6254], ["La", 0.1988, 0.5217, 0.8611], ["Al", 0.8315, 0.984, 0.8438], ["O", 0.0629, 0.2448, 0.6351], ["O", 0.3289, 0.398, 0.342], ["O", 0.2276, 0.6137, 0.4433], ["Al", 0.3927, 0.5768, 0.1152], ["O", 0.6947, 0.6846, 0.7349], ["O", 0.5062, 0.2322, 0.1562], ["La", 0.5762, 0.9415, 0.4383], ["O", 0.2634, 0.5235, 0.0709], ["Al", 0.35, 0.5408, 0.3855], ["La", 0.0659, 0.4139, 0.115], ["O", 0.0102, 0.0149, 0.2833], ["La", 0.3717, 0.3169, 0.0293], ["O", 0.4756, 0.2236, 0.8583], ["O", 0.0774, 0.6096, 0.2462], ["O", 0.7491, 0.4797, 0.9358], ["La", 0.0732, 0.513, 0.5778], ["O", 0.969, 0.0472, 0.7937], ["O", 0.2531, 0.9025, 0.6927], ["Al", 0.3936, 0.8075, 0.9538], ["O", 0.4145, 0.7141, 0.0669], ["La", 0.3702, 0.051, 0.8067], ["O", 0.665, 0.4473, 0.6674], ["O", 0.4257, 0.6015, 0.2652], ["O", 0.651, 0.7145, 0.967], ["O", 0.9897, 0.182, 0.0671], ["O", 0.8902, 0.8373, 0.8184], ["La", 0.6085, 0.7076, 0.1711], ["Al", 0.735, 0.2047, 0.3555], ["La", 0.6325, 0.504, 0.4651], ["Al", 0.2068, 0.3113, 0.3345], ["O", 0.0496, 0.6168, 0.9865], ["Al", 0.2094, 0.2463, 0.5874], ["O", 0.2548, 0.7742, 0.9136], ["O", 0.172, 0.6356, 0.7052], ["O", 0.8076, 0.0246, 0.0007], ["O", 0.679, 0.5479, 0.248], ["La", 0.8403, 0.755, 0.5974], ["Al", 0.3868, 0.4379, 0.6255], ["O", 0.6757, 0.9233, 0.834], ["La", 0.6086, 0.2385, 0.6914], ["O", 0.4267, 0.5435, 0.5186]]}, "run_times": ["r²SCAN and HSE06 on the channel's crystal in our DFT code (8 atoms): 44 s on 16 vCPUs (Intel Xeon).", "melt, quench and vibrations of the glass with PET-MAD, 6 runs (100 atoms): 806 to 864 s each on 4 vCPUs (Intel Xeon).", "r²SCAN relaxation of the glass in our DFT code, 6 runs (100 atoms): 93 to 363 s each on 16 vCPUs (AMD EPYC, Intel Xeon).", "levels of the glass in our DFT code, once with HSE06 and twice with dielectric-dependent PBE0, 6 runs (100 atoms): 216 to 385 s each on 16 vCPUs (AMD EPYC).", "melt and quench of the insulator on the channel with PET-MAD, 10 runs (229 atoms): 502 to 1,513 s each on 16 vCPUs (AMD EPYC, Intel Xeon).", "r²SCAN relaxation of the stack in our DFT code, 10 runs (229 atoms): 319 to 1,309 s each on 16 vCPUs (AMD EPYC, Intel Xeon)."]}